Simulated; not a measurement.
{"formula": "Ba5(AsO4)2(SO4)S", "space_group": "Pm", "property": "band gap under pressure", "method": {"name": "r²SCAN, from cells of slightly less and more volume with the shape and atoms relaxed, at 0 K", "program": "dft", "known_error": "In our tests of r²SCAN on nine mostly stiff crystals without moments, the gap's dE/d ln V was on average 1.0 eV from the measured one and its dE/dP 7 meV per GPa, though a soft crystal's error per GPa can be many times that."}, "notes": ["The remaining notes are on the crystal's structure and ground state.", "The gap in r²SCAN is typically 20 to 30% too narrow, by our tests."], "structure": {"cell": {"a": 10.541, "b": 7.735, "c": 10.565, "beta": 119.77}, "sites": [["Ba", "1a", 0, 0, 0], ["Ba", "1a", 0.2151, 0, 0.4712], ["Ba", "1a", 0.463, 0, 0.2425], ["Ba", "1b", 0.2358, 0.5, 0.0109], ["Ba", "1b", 0.462, 0.5, 0.4745], ["Ba", "1b", 0.9797, 0.5, 0.2204], ["Ba", "2c", 0.5622, 0.252, 0.9148], ["Ba", "2c", 0.892, 0.2477, 0.5729], ["As", "1a", 0.2636, 0, 0.8573], ["As", "1a", 0.8141, 0, 0.201], ["As", "1b", 0.6473, 0.5, 0.2804], ["As", "1b", 0.8492, 0.5, 0.8233], ["S", "1a", 0.6066, 0, 0.6574], ["S", "1b", 0.1924, 0.5, 0.6194], ["S", "2c", 0.2289, 0.25, 0.2476], ["O", "1a", 0.0802, 0, 0.7445], ["O", "1a", 0.3555, 0, 0.7626], ["O", "1a", 0.6288, 0, 0.1183], ["O", "1a", 0.6953, 0, 0.8196], ["O", "1a", 0.7046, 0, 0.5936], ["O", "1a", 0.8978, 0, 0.386], ["O", "1b", 0.118, 0.5, 0.7082], ["O", "1b", 0.3539, 0.5, 0.7161], ["O", "1b", 0.5705, 0.5, 0.0964], ["O", "1b", 0.7383, 0.5, 0.8968], ["O", "1b", 0.7522, 0.5, 0.6382], ["O", "1b", 0.8333, 0.5, 0.3671], ["O", "2c", 0.1464, 0.3433, 0.5269], ["O", "2c", 0.3193, 0.1779, 0.9646], ["O", "2c", 0.5135, 0.1567, 0.6105], ["O", "2c", 0.5981, 0.3218, 0.3386], ["O", "2c", 0.8579, 0.1772, 0.137], ["O", "2c", 0.9577, 0.3229, 0.8715]], "relaxed_in": "r²SCAN", "starting_structure": "a calculated one from the Materials Project"}, "values": {"gap_slope_with_pressure_meV_per_GPa": 59.3, "gap_slope_with_log_volume_eV": -3.37, "least_direct_gap_slope_with_log_volume_eV": -3.38, "hydrostatic_bulk_modulus_GPa": 56.8}, "ground_state": {"method": "r²SCAN", "program": "dft", "energy_above_hull_meV_per_atom": 16, "band_gap_eV": 3.12, "magnetic_order": "none"}, "notes_on_the_results": {"notes": ["With 2% less and more volume (steps of 0.02 in ln V), and the shape and atoms relaxed, the pressure changes by +1.21 and −1.06 GPa, which is a bulk modulus of 56.8 GPa. Each 1% of volume changes a by 0.38%, b by 0.24% and c by 0.40%, and the angles too.", "The r²SCAN gap changes by +70 meV when squeezed and by −65 meV when stretched, so dE/d ln V is −3.37 eV and dE/dP is 59.3 meV per GPa.", "The gap stays direct, so the least direct gap has nearly the same slope."]}, "run_times": {"this_property": ["r²SCAN relaxation in a fixed cell, 7 runs (42 atoms, 48 k-points): from 34 s (3 steps) to 4.1 min (7 steps) on 16 vCPUs, summing to 17 min.", "r²SCAN single point with band energies, 3 runs (42 atoms, 16 k-points): from 24 s (bands at 42 k-points) to 64 s (bands at 41 k-points) on 16 vCPUs, summing to 2.1 min.", "Together these used 5.2 vCPU-hours."]}}